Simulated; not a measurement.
{"formula": "SrMgF4", "space_group": "P2_1", "property": "the band gap in the modified Becke–Johnson potential, a semilocal stand-in for a hybrid", "method": {"name": "the mBJ potential, starting from the crystal as relaxed in r²SCAN", "program": "VASP 6.6.1", "in_general": "Tran and Blaha's potential (2009) is made for gaps. It is self-consistent on the ground state's structure and magnetic order, without spin–orbit coupling. In our tests against measured gaps, it erred by 0.2 eV without bias for 29 common s–p semiconductors, where r²SCAN was 0.55 too low. mBJ averaged 0.7 too low for wide-gap insulators, 0.4 for empty d shells and 1.3 for copper(I). Open d shells can be far off. VASP gives the potential and its levels, and our own scripts find the band edges."}, "values": {"band_gap_in_mBJ_in_eV": null, "excess_of_the_least_direct_gap_over_the_band_gap_in_mBJ_in_eV": null}, "structure": {"cell": {"a": 7.473, "b": 16.888, "c": 7.801, "beta": 105}, "sites": [["Sr", "2a", 0.1576, 0, 0.1632], ["Sr", "2a", 0.1521, 0.67, 0.6604], ["Sr", "2a", 0.1681, 0.3349, 0.6652], ["Sr", "2a", 0.1821, 0.6799, 0.1679], ["Sr", "2a", 0.2151, 0.0187, 0.683], ["Sr", "2a", 0.2318, 0.3542, 0.1828], ["Mg", "2a", 0.3263, 0.8596, 0.4563], ["Mg", "2a", 0.3262, 0.8571, 0.9559], ["Mg", "2a", 0.3319, 0.1936, 0.9598], ["Mg", "2a", 0.3387, 0.1927, 0.4557], ["Mg", "2a", 0.3383, 0.5245, 0.4621], ["Mg", "2a", 0.3428, 0.5251, 0.9584], ["F", "2a", 0.0892, 0.9198, 0.8712], ["F", "2a", 0.0958, 0.5839, 0.3864], ["F", "2a", 0.0984, 0.9248, 0.4287], ["F", "2a", 0.1006, 0.2591, 0.9276], ["F", "2a", 0.113, 0.2598, 0.3744], ["F", "2a", 0.1118, 0.5888, 0.9134], ["F", "2a", 0.16, 0.7656, 0.4276], ["F", "2a", 0.171, 0.1002, 0.4007], ["F", "2a", 0.172, 0.4334, 0.9029], ["F", "2a", 0.177, 0.0989, 0.9388], ["F", "2a", 0.2124, 0.4256, 0.446], ["F", "2a", 0.2091, 0.756, 0.9098], ["F", "2a", 0.275, 0.1906, 0.6921], ["F", "2a", 0.2763, 0.859, 0.1942], ["F", "2a", 0.3372, 0.5467, 0.7099], ["F", "2a", 0.3495, 0.507, 0.2118], ["F", "2a", 0.3821, 0.8705, 0.7192], ["F", "2a", 0.3841, 0.2072, 0.2193], ["F", "2a", 0.4206, 0.9723, 0.4557], ["F", "2a", 0.4237, 0.9681, 0.0051], ["F", "2a", 0.4312, 0.3054, 0.9497], ["F", "2a", 0.4344, 0.634, 0.4464], ["F", "2a", 0.4515, 0.2982, 0.5249], ["F", "2a", 0.4521, 0.63, 0.0381]], "relaxed_in": "r²SCAN", "starting_structure": "a measured one from the Crystallography Open Database"}, "notes_on_the_results": {"notes": ["Band gap in mBJ, by VASP, on the structure that r²SCAN gave: not settled, since the electrons did not reach self-consistency. VASP's last run ended with a residual of 17.7 in the density, where under 0.02 is needed."]}, "run_times": {"this_calculation": ["VASP, mBJ ground state and band-edge search, with its SCF unconverged (72 atoms, 12 k-points): 2.5 h on 16 vCPUs (AMD EPYC)."]}}